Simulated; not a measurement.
{"formula": "BaCN2", "space_group": "R-3c", "property": "Seebeck coefficient against doping and temperature", "of": {"carriers": "electrons"}, "method": {"name": "Boltzmann equation at a constant relaxation time, on HSE06's bands with spin–orbit coupling, as our own script fitted them to its levels and r²SCAN's", "program": "The DFT code and BoltzTraP2 26.3.1", "known_error": "In our only tests with gaps over 1 eV in r²SCAN, on three oxides and TiCoSb, whose gaps reach 2.2 eV, it fell short of all 14 measured coefficients, typically by a third."}, "notes": ["BoltzTraP2 interpolated the bands from 87 k-points that symmetry leaves distinct, and misses further points near the edges by about 2 meV.", "Each mass is that of one parabolic band with as many electrons and the same conductivity or Seebeck coefficient.", "The values without an axis are for grains of all orientations side by side.", "While one sign of carrier conducts, the coefficient depends on how the relaxation time changes with energy, and not on its length. The second set of values has scattering in proportion to the density of states, which in doped crystals missed measurements by more, nearly always falling short, and sometimes had the wrong sign.", "The highest power factor is sought among the dopings of 10¹⁷ to 10²¹ per cm³ that give the coefficient the carriers' own sign, and leave the Fermi level within 0.5 eV of the gap.", "Doping only moves the Fermi level in the static crystal's bands, which is crude at 10²¹ per cm³. Phonon drag and polarons are left out, and whether the crystal can be so doped or so heated isn't calculated.", "The remaining notes are on the crystal's structure and ground state.", "A real form can lie above another if it is made at high pressure or temperature. DFT can also misrank two forms, as r²SCAN puts rutile above anatase, and hcp Co above bcc.", "The gap in r²SCAN is typically 20 to 30% too narrow, by our tests."], "values": {"net_doping_per_cm3": [1e+18, 1e+19, 1e+20, 1e+21], "seebeck_coefficient_microvolt_per_K": {"300 K": [-467, -272, -105, -21], "600 K": [-556, -359, -173, -40], "900 K": [-607, -409, -217, -56]}, "seebeck_coefficient_with_scattering_by_density_of_states_microvolt_per_K": {"300 K": [-416, -225, -71, 4], "600 K": [-506, -309, -128, 3], "900 K": [-554, -356, -166, -9]}, "seebeck_coefficient_by_axis_microvolt_per_K": {"a": {"300 K": [-467, -272, -104, -17], "600 K": [-555, -357, -171, -28], "900 K": [-602, -404, -211, -38]}, "c": {"300 K": [-469, -275, -107, -31], "600 K": [-563, -366, -181, -66], "900 K": [-621, -424, -234, -93]}}, "conductivity_over_relaxation_time_1e18_per_ohm_m_s": {"300 K": [0.034, 0.34, 3.3, 24], "600 K": [0.033, 0.33, 3.2, 23], "900 K": [0.03, 0.3, 2.9, 21]}, "conductivity_over_relaxation_time_by_axis_1e18_per_ohm_m_s": {"a": {"300 K": [0.04, 0.39, 3.8, 26], "600 K": [0.037, 0.37, 3.6, 24], "900 K": [0.034, 0.34, 3.3, 21]}, "c": {"300 K": [0.024, 0.24, 2.4, 21], "600 K": [0.024, 0.24, 2.3, 21], "900 K": [0.023, 0.23, 2.3, 20]}}, "fermi_level_above_the_conduction_band_bottom_eV": {"300 K": [-0.08, -0.01, 0.09, 0.38], "600 K": [-0.21, -0.08, 0.06, 0.37], "900 K": [-0.36, -0.18, 0.02, 0.35]}, "conductivity_mass_in_electron_masses": {"300 K": [0.82, 0.82, 0.85, 1.2], "600 K": [0.86, 0.86, 0.89, 1.2], "900 K": [0.93, 0.93, 0.96, 1.4]}, "seebeck_mass_in_electron_masses": {"300 K": [0.82, 0.82, 0.82, 0.7], "600 K": [0.82, 0.82, 0.82, 0.67], "900 K": [0.8, 0.8, 0.8, 0.64]}, "highest_power_factor_over_relaxation_time_1e10_W_per_m_K2_s": {"300 K": 3.8, "600 K": 9.7, "900 K": 15}, "doping_at_that_power_factor_per_cm3": {"300 K": 6e+19, "600 K": 1e+20, "900 K": 2e+20}, "seebeck_coefficient_at_that_power_factor_microvolt_per_K": {"300 K": -138, "600 K": -146, "900 K": -161}, "gap_of_these_bands_eV": 3.29}, "structure": {"cell": {"a": 14.879, "c": 7.522}, "sites": [["Ba", "18e", 0.2084, 0, 0.25], ["C", "18e", 0.783, 0, 0.25], ["N", "36f", 0.0465, 0.2392, 0.8931]], "relaxed_in": "r²SCAN", "starting_structure": "a calculated one from the Materials Project"}, "ground_state": {"method": "r²SCAN", "program": "dft", "energy_above_hull_meV_per_atom": 53, "magnetic_order": "none"}, "notes_on_the_results": {"notes": ["The bands are r²SCAN's, corrected by a fit to HSE06's own levels at 36 k-points. Near the edges the fit misses a point that is left out of it by about 4 meV, on average.", "The bands have a gap of 3.29 eV, against a gap of 2.58 eV in r²SCAN with spin–orbit coupling.", "Within 0.3 eV of their bottom, the conduction bands have minima at Γ (one valley).", "The remaining notes are on the crystal's structure and ground state.", "The crystal lies 53 meV per atom above another structure of this formula, one from our own calculations in space group I4/mcm."]}, "run_times": {"this_property": ["r²SCAN+SOC single point with band energies, 4 runs (24 atoms, 3×3×3 k-mesh): from 13 s (bands at 6 k-points) to 67 s (bands at 81 k-points) on 16 vCPUs (AMD EPYC), summing to 2.1 min.", "Gaussian-process model of a hybrid's correction to the bands, 3 runs: 2 s each on 4 vCPUs (AMD EPYC), summing to 6 s.", "HSE06+SOC single point with band energies, 5 runs (24 atoms, 3×3×3 k-mesh, bands at 6 k-points, light settings): 2.1 to 2.9 min each on 32 vCPUs (AMD EPYC), summing to 12 min.", "BoltzTraP2, band interpolation and Boltzmann transport (24 atoms, 14 bands, 87 irreducible k-points): 5 s on 4 vCPUs (AMD EPYC).", "BoltzTraP2, band interpolation and search for valleys (24 atoms, 14 bands, 87 irreducible k-points): 2 s on 4 vCPUs (AMD EPYC).", "Together these used 7.1 vCPU-hours."]}}